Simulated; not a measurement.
{"formula": "CaPt2Sn2", "space_group": "P4/nmm", "property": "Bader charges", "method": {"name": "r²SCAN, with Bader's analysis of the density", "program": "our DFT code", "known_error": "In our tests on over 100 crystals, our DFT code's and VASP's mean charges of an element differed by 0.01 e in the median, and by about 0.3 e at most, in perchlorates, where our DFT code's match a calculation with all the electrons."}, "notes": ["Sites are numbered by element in the order of the structure's list, and are given only where an element's atoms differ by 0.05 e or more.", "A Bader charge is not an oxidation state: in a salt it's usually smaller, and in an alloy it also counts how the atoms share the space.", "Our own script averages the atoms' charges, and gives any maximum of the density on a bond between two like atoms of a non-metal or metalloid to those atoms.", "Electrons between the atoms, as in an electride, count as an atom's unless the density has a maximum there.", "The values leave out spin–orbit coupling."], "caution": "The crystal's structure or ground state is in some doubt; see the notes after the results.", "structure": {"origin_choice": 2, "cell": {"a": 4.557, "c": 10.754}, "sites": [["Ca", "2c", 0.25, 0.25, 0.2406], ["Pt", "2a", 0.75, 0.25, 0], ["Pt", "2c", 0.25, 0.25, 0.631], ["Sn", "2b", 0.75, 0.25, 0.5], ["Sn", "2c", 0.25, 0.25, 0.8728]], "relaxed_in": "r²SCAN", "starting_structure": "a calculated one from the Alexandria database"}, "values": {"mean_charges_e": {"Ca": 1.48, "Pt": -1.3, "Sn": 0.56}, "charges_of_unlike_sites_e": {"Pt1": -1.08, "Pt2": -1.51}, "mean_basin_volumes_Å3": {"Ca": 14.9, "Pt": 27.4, "Sn": 21.0}}, "ground_state": {"method": "r²SCAN", "program": "our DFT code", "energy_above_hull_meV_per_atom": 51, "magnetic_order": "none"}, "notes_on_the_results": {"notes": ["The remaining notes are on the crystal's structure and ground state.", "Another structure of this formula, one built by analogy with a form of CaPt₂Ge₂, in space group P2_1/m, lies 13 meV per atom below the crystal."]}, "run_times": {"this_property": ["Our DFT code, r²SCAN single point with Bader charges (10 atoms, 384 k-points): 35 s on 4 vCPUs (Intel Xeon)."]}}